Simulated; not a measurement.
{"formula": "C2H3CdCl2N3S", "space_group": "P2_1/c", "property": "refractive index and optical absorption", "method": {"name": "r²SCAN+rVV10 by independent particles, moved to HSE06's gap, without excitons, local fields, phonons or spin–orbit coupling", "program": "dft", "known_error": "In our tests on 54 crystals with direct gaps over 1.2 eV, it missed the refractive index measured below the gap by 3% on average, while Abbe numbers were about a quarter too high, and absorption near the edge was often only half the measured."}, "notes": ["Local fields would lower the index and the absorption most for light polarised perpendicular to its chains.", "The remaining notes are on the crystal's structure and ground state.", "The gap in r²SCAN+rVV10 is typically 20 to 30% too narrow, by our tests."], "values": {"refractive_index_at_long_wavelengths": 1.84, "electronic_permittivity": 3.37, "refractive_index_at_589_nm": 1.87, "refractive_index_at_589_nm_by_polarisation": {"at 16° from a": 1.72, "at 42° from c": 1.93, "along b": 1.96}, "birefringence_at_long_wavelengths": 0.219, "birefringence_at_589_nm": 0.241, "abbe_number": 31, "onset_of_direct_absorption_at_1_per_μm_eV": 4.92, "onset_above_band_gap_eV": 0.0, "onset_of_direct_absorption_at_10_per_μm_eV": 4.97, "direct_absorption_at_589_nm_per_μm": 0, "efficiency_of_an_ideal_solar_cell_0.5_μm_thick_by_direct_absorption_percent": 0.0}, "structure": {"cell": {"a": 7.577, "b": 7.208, "c": 13.943, "beta": 116.01}, "sites": [["Cd", "4e", 0.0088, 0.1692, 0.2462], ["C", "4e", 0.253, 0.5747, 0.5129], ["C", "4e", 0.3176, 0.2435, 0.9953], ["N", "4e", 0.1506, 0.5101, 0.4149], ["N", "4e", 0.1885, 0.1729, 0.907], ["N", "4e", 0.2464, 0.7491, 0.0412], ["H", "4e", 0.1328, 0.6701, 0.9901], ["H", "4e", 0.295, 0.7192, 0.1195], ["H", "4e", 0.3637, 0.1132, 0.5032], ["S", "4e", 0.4063, 0.0906, 0.1003], ["Cl", "4e", 0.1419, 0.0675, 0.6644], ["Cl", "4e", 0.2811, 0.5887, 0.7919]], "relaxed_in": "r²SCAN+rVV10", "starting_structure": "a measured one from the Crystallography Open Database"}, "ground_state": {"method": "r²SCAN+rVV10", "program": "dft", "energy_above_hull_meV_per_atom": 185, "magnetic_order": "none"}, "notes_on_the_results": {"notes": ["Every transition is moved up by 0.92 eV, which makes the least direct gap 4.92 eV, as in HSE06. That is also its band gap.", "The transition across r²SCAN+rVV10's least direct gap, at Γ, is weak: its Kane energy 2|p|²/m is 0.67 eV, as a mean over polarisations. The first transition at that point whose mean Kane energy is 1 eV or more lies 0.06 eV higher. But absorption is strong just above that gap, so the transition across the least direct gap doesn't describe the edge.", "Some polarisation reaches 1 per μm at 4.92 eV, and at 5.31 eV all of them do, a spread of 0.38 eV. The first polarisation lies along b and the last at 27° from a, 90° apart.", "Up to 12 eV, the mean ε₂, smoothed by 0.1 eV, has peaks of 1.8 at 5.3 eV, 3.5 at 7.0 eV, 3.4 at 8.3 eV and 3.4 at 11.0 eV.", "The onsets share the error of HSE06's gap. In our tests on crystals other than halides to which it gave 4 to 6 eV, HSE06 missed 14 measured band gaps by 0.4 eV on average, nearly always too narrow, and 28 edges of absorption by as much, either way."]}, "run_times": {"this_property": ["HSE06 single point with band energies (48 atoms, 8 k-points, bands at 4 k-points): 47 s on 16 vCPUs (AMD EPYC).", "r²SCAN+rVV10 single point with independent-particle optics (48 atoms, 24 k-points, 277 bands, k·p interpolation between the k-points): 50 s on 16 vCPUs (AMD EPYC).", "r²SCAN+rVV10 single point with independent-particle optics (48 atoms, 24 k-points, 1 k-point for the optics, 83 empty bands): 32 s on 16 vCPUs (AMD EPYC).", "Together these used 34 vCPU-minutes."]}}